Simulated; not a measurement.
{"formula": "K3FeOs2O9", "space_group": "P-3m1", "property": "altermagnetism and spin splitting", "method": {"name": "r²SCAN+U (U = 2.5 eV on Fe)", "program": "dft", "known_error": "Its classing of a given order agreed with a second analysis for all 137 antiferromagnets in our tests, so it is as sure as the calculated order and structure."}, "notes": ["The values leave out spin–orbit coupling.", "The remaining notes are on the crystal's structure and ground state.", "The magnetic orders were compared without spin–orbit coupling, which is strong on Os, and can change which is lowest.", "r²SCAN+U can choose the wrong magnetic order, or give one to a crystal that really has none."], "caution": "The crystal's structure or ground state is in some doubt; see the notes after the results.", "structure": {"cell": {"a": 5.511, "c": 6.769}, "sites": [["K", "1a", 0, 0, 0], ["K", "2d", "1/3", "2/3", 0.338], ["Fe", "1b", 0, 0, 0.5], ["Os", "2d", "1/3", "2/3", 0.8318], ["O", "3e", 0.5, 0, 0], ["O", "6i", 0.1717, 0.8283, 0.676]], "relaxed_in": "r²SCAN+U (U = 2.5 eV on Fe)", "starting_structure": "a calculated one from the Alexandria database"}, "values": {"is_altermagnet": false, "largest_spin_moment_within_a_sphere_μB": 3.94}, "ground_state": {"method": "r²SCAN+U", "program": "dft", "energy_above_hull_meV_per_atom": 22, "magnetic_order": "antiferromagnetic"}, "notes_on_the_results": {"notes": ["In the calculated order, spins are parallel out to 5.51 Å, and opposed in all of the Fe–Fe pairs at 6.77 Å and in all at 8.73 Å. The real crystal's pattern can be another.", "It isn't an altermagnet, since a translation takes one spin's atoms to the other's, which makes the two spins' bands the same at every k-point. None of the orders that were searched is one.", "The remaining notes are on the crystal's structure and ground state.", "The crystal comes out as a metal with its U, which suits insulators: a U favours moments, and an order of charges or orbitals that would open a gap can be missed."]}}